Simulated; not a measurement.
{"formula": "Cr4RuIr", "space_group": "F-43m", "property": "plasma frequency and Fermi velocity", "method": {"name": "r²SCAN", "program": "The DFT code and BoltzTraP2 26.3.1", "known_error": "In our tests on 28 metals, its plasma frequencies missed the measured ones by 13% in the median and were mostly too high, most of all in the magnets Fe and FeSn, at 1.7 and 2.6 times the measured."}, "notes": ["BoltzTraP2 interpolated the bands from 104 irreducible k-points. The sums over the Fermi surface are at 300 K, without spin–orbit coupling. The plasma frequency is Drude's, unscreened. All electrons are taken to have one mean free path λ, which isn't calculated. Correlations that make electrons heavier are left out.", "The remaining notes are on the crystal's structure and ground state.", "r²SCAN puts the magnetic metals Cr, Fe and Co too low in energy beside many of their compounds, so one that has been made can seem unstable, most of all where that element is among its competing phases."], "structure": {"cell": {"a": 6.622}, "sites": [["Cr", "16e", 0.6253, 0.6253, 0.6253], ["Ru", "4a", 0, 0, 0], ["Ir", "4c", 0.25, 0.25, 0.25]], "relaxed_in": "r²SCAN", "starting_structure": "a calculated one from the Alexandria database"}, "values": {"plasma_frequency_eV": 4.58, "rms_fermi_velocity_1e5_m_per_s": 3.64, "resistivity_times_mean_free_path_1e-16_ohm_m2": 10.1}, "ground_state": {"method": "r²SCAN", "program": "dft", "energy_above_hull_meV_per_atom": 192, "magnetic_order": "none"}, "notes_on_the_results": {"notes": ["On their own k-mesh, these sums have 0.73 states per eV and atom at the Fermi level."]}, "run_times": {"this_property": ["r²SCAN single point with band energies, 3 runs (6 atoms, 9×9×9 k-mesh): from 11 s (bands at 104 k-points) to 29 s (bands at 320 k-points) on 4 vCPUs (AMD EPYC), summing to 53 s.", "BoltzTraP2, band interpolation and Boltzmann transport, 2 runs (6 atoms, 6 bands): 8 s (104 irreducible k-points) and 9 s (45 irreducible k-points) on 4 vCPUs (AMD EPYC).", "Together these used 4.7 vCPU-minutes."]}}